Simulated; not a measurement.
{"material": "amorphous As₁₁Te₈₉", "family": "selector and phase-change alloys", "design": {"base": "Te", "second": "As", "second_percent": 11, "third": null, "third_percent": 0, "fourth": null, "fourth_percent": 0}, "nominal_atomic_percent": {"As": 11.0, "Te": 89.0}, "method": "One cell of this glass. A learned potential (a NEP) made a melt of about 100 atoms at 1400 K. The DFT code then cooled it on r²SCAN+rVV10's own forces, from 1200 to 300 K at 14 K/ps under 0.3 GPa, at Γ, with large-core PAW datasets, a cutoff of 300 eV, a smearing of 0.15 eV, steps of 12 fs and a loose convergence of the electrons. It then relaxed the atoms and the volume at 0 K, with its usual datasets. One cell's values scatter about the glass's. The load was chosen to bring six trial glasses near their measured densities when a learned potential cooled them. So fast a quench leaves more disorder than a real glass has, and the composition may really crystallise or unmix. The DFT code calculated the cells in r²SCAN+rVV10 at Γ, without spin. A cell counts as relaxed if no force is over 0.15 eV/Å. A learned potential proposes how the ions follow a strain or a field, and directions in which it slides are pinned. That can leave one cell's modulus a fifth too high. The moduli are Voigt's averages, an upper bound. Neighbours are counted within 0.4 Å of the sum of their covalent radii but not across four-membered rings, and their means are over the atoms. The mean bond length averages each kind of bond's median. The formation energy is from the elements' crystals, in the same build and at the same cutoff but on their own k-meshes, with no correction. The electrons' responses are plain r²SCAN's. ε∞ and the Born charges are by perturbation theory, on a shifted 2×2×2 mesh. The spectrum is the DFT code's, of independent electrons on a 2×2×2 mesh, with the empty bands raised by HSE06's shift. Tauc's line is fitted where α is 100,000 to 400,000 per cm. The index is at 1550 nm, from that spectrum alone. The index leaves out the defects' absorption, below the Tauc gap or under 0.25 eV in r²SCAN. A nearly gapless cell's index can be a fifth from the others'. In plain r²SCAN this cell's gap is 0.62 eV at Γ, but 0.42 eV on the spectrum's mesh, so a gap at Γ overstates its band gap.", "check_against_measurements": "None of these values has been checked against measurements.", "atoms_in_the_cell": {"As": 12, "Te": 92}, "density_g_per_cm3": 5.533, "youngs_modulus_gpa": null, "mean_coordination": 2.346, "mean_bond_length_angstrom": 2.783, "formation_energy_ev_per_atom": 0.121, "static_dielectric_constant": 37.504, "refractive_index": 5.128, "tauc_gap_ev": 0.597, "bulk_modulus_gpa": null, "shear_modulus_gpa": null, "electronic_dielectric_constant": 19.903, "hse06_gap_between_levels_at_gamma_ev": 0.914, "failures": [], "structure_relaxed_by_dft": {"cubic_cell_side_angstrom": 15.595, "positions_angstrom": {"As": [[1.838, 6.608, 5.052], [15.114, 7.549, 5.203], [11.911, 1.844, 9.033], [14.998, 14.893, 8.557], [12.833, 9.651, 0.628], [12.73, 11.844, 8.58], [13.03, 10.63, 6.396], [1.752, 2.54, 7.652], [10.598, 6.731, 9.354], [4.184, 2.824, 8.334], [1.215, 11.821, 6.712], [14.155, 10.495, 10.101]], "Te": [[3.657, 8.873, 2.853], [12.967, 2.927, 11.222], [7.35, 11.849, 2.105], [12.97, 5.532, 9.215], [12.331, 5.683, 4.418], [7.584, 1.594, 7.199], [3.321, 8.411, 6.288], [7.075, 5.439, 10.435], [13.991, 1.449, 7.421], [10.883, 0.737, 2.677], [4.911, 12.886, 8.576], [6.98, 0.205, 1.013], [6.309, 11.656, 11.712], [2.198, 9.647, 0.528], [8.178, 15.258, 10.046], [10.731, 14.029, 6.517], [3.976, 1.122, 14.392], [11.506, 9.175, 2.804], [13.491, 13.035, 3.052], [2.572, 9.993, 9.832], [15.214, 1.584, 13.992], [15.389, 9.447, 7.056], [3.564, 4.158, 10.587], [12.818, 11.641, 12.062], [4.867, 4.724, 6.676], [10.083, 1.088, 6.109], [1.956, 0.029, 8.562], [14.782, 9.547, 2.87], [12.992, 12.34, 0.423], [9.892, 12.733, 1.106], [8.355, 1.868, 2.696], [0.364, 13.219, 13.263], [11.954, 6.03, 15.456], [14.954, 13.578, 6.244], [11.949, 3.758, 1.377], [0.013, 7.051, 1.817], [2.114, 2.18, 5.083], [0.793, 3.666, 10.968], [6.512, 11.703, 14.701], [7.28, 8.234, 3.787], [10.747, 10.882, 10.098], [8.182, 14.632, 12.739], [2.387, 4.505, 0.804], [5.803, 7.798, 9.776], [8.167, 10.873, 5.297], [9.691, 11.99, 14.025], [0.646, 10.303, 13.333], [4.448, 2.667, 1.04], [5.86, 5.739, 13.691], [8.368, 6.425, 5.619], [5.284, 15.119, 10.125], [5.642, 2.314, 5.302], [4.66, 7.182, 0.812], [11.391, 15.115, 10.055], [10.857, 12.291, 4.297], [5.363, 14.05, 6.03], [5.704, 2.277, 12.574], [0.633, 6.773, 10.859], [6.4, 8.456, 14.21], [4.888, 11.58, 5.009], [7.904, 9.347, 11.724], [1.955, 7.451, 13.111], [2.092, 11.815, 4.014], [5.65, 14.021, 2.676], [9.073, 8.711, 1.275], [6.343, 5.742, 2.455], [12.911, 0.395, 12.453], [9.637, 4.048, 12.614], [11.397, 8.531, 6.481], [9.212, 9.727, 7.673], [3.44, 6.681, 8.583], [8.171, 1.611, 13.824], [0.411, 5.685, 7.042], [0.702, 12.039, 9.733], [10.331, 6.784, 11.956], [11.946, 4.122, 6.689], [8.186, 4.816, 14.863], [2.856, 13.778, 12.133], [1.868, 14.468, 3.409], [13.488, 6.964, 11.751], [1.196, 0.729, 11.387], [0.35, 2.807, 1.595], [10.634, 9.33, 14.547], [3.775, 11.886, 15.559], [15.485, 3.623, 4.185], [1.268, 13.962, 0.546], [14.616, 6.654, 14.829], [9.752, 5.092, 3.56], [9.056, 4.74, 8.54], [3.345, 10.721, 12.448], [14.435, 15.444, 0.476], [11.434, 1.288, 0.003]]}}, "notes_on_the_results": {"why_null": "Values of youngs_modulus_gpa, bulk_modulus_gpa and shear_modulus_gpa that aren't known to be sound are left out."}, "run_times": ["melt and quench on a learned NEP in LAMMPS, and an anneal on PET-MAD-S 1.6, of which only 4 hot melts are used here, 6 runs (97 to 104 atoms): 796 to 1,253 s each on 4 vCPUs (AMD EPYC).", "r²SCAN+rVV10 dynamics in the DFT code, for one of a quench's four stages, 16 runs (97 to 104 atoms): 138 to 254 s each on one H100.", "r²SCAN+rVV10 relaxation, 4 runs (97 to 104 atoms): 258 to 444 s each on 8 vCPUs (AMD EPYC).", "r²SCAN optical spectrum and HSE06 levels in the DFT code, 4 runs (97 to 104 atoms): 148 to 199 s each on 16 vCPUs (AMD EPYC).", "r²SCAN+rVV10 elastic constants in the DFT code, with the ions' moves proposed by the learned potential PET-MAD-S 1.6, 4 runs (97 to 104 atoms): 230 to 403 s each on 16 vCPUs (AMD EPYC).", "r²SCAN response to a field in the DFT code, 3 runs (97 to 104 atoms): 38 to 43 s each on one H100.", "r²SCAN+rVV10 force constants in the DFT code, along moves proposed by the learned potential PET-MAD-S 1.6, 3 runs (97 to 104 atoms): 177 to 221 s each on 16 vCPUs (AMD EPYC, Intel Xeon)."]}